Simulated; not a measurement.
{"material": "β-Al₀.₇₅In₀.₅Ga₀.₇₅O₃/β-Al₁.₂₅In₀.₂₅Ga₀.₅O₃ on β-Ga₂O₃(001)", "family": "junctions of β-Ga₂O₃'s alloys", "design": {"substrate": "beta-Ga2O3", "face": "001", "first": "beta-Al0.75In0.5Ga0.75O3", "second": "beta-Al1.25In0.25Ga0.5O3"}, "junction": "β-Al₀.₇₅In₀.₅Ga₀.₇₅O₃/β-Al₁.₂₅In₀.₂₅Ga₀.₅O₃ on β-Ga₂O₃(001)", "structure": "β-gallia", "substrate": "β-Ga₂O₃", "face": "(001)", "method": {"program": "dft", "version": "0.2.0 for most permittivities and relaxations of superlattices", "settings": "PAW at 520 eV. Each layer is relaxed in r²SCAN as a strained bulk crystal. Its band edges are those of a dielectric-dependent hybrid, which is PBE0 with its share of exact exchange set once to the inverse of the layer's electronic permittivity in r²SCAN. r²SCAN adds the shifts from a finer k-mesh and from spin–orbit coupling. The potentials at the atoms of an r²SCAN superlattice line up the two layers, whose middles are held while the interfaces relax, and the barriers are the mean of its two interfaces'."}, "check_against_measurements": {"summary": "The barrier for electrons was compared with 10 measured junctions of β-(Al,Ga)₂O₃ on β-Ga₂O₃ (Bhuiyan et al., 2020, 2021 and 2023; Wakabayashi et al., 2018), each a valence offset from photoemission plus measured gaps, with up to 52% Al, which was rounded to eighths. Its mean error was 0.07 eV in a value and 0.12 eV in a change between two junctions, but nine of the ten come from one laboratory and are uncertain by 0.15 to 0.2 eV, and four are on (100), which isn't offered here since its calculated value depends by up to 0.2 eV on where the alloy's cell is cut. The barrier for holes, on which the type of alignment rests, failed its check, and the face's effect, alloys with In or more Al, other substrates and the gaps are unchecked.", "properties": {"barrier for electrons": {"bar": "met", "least_change_taken_as_resolved": "0.2 eV"}}, "failed": {"barrier for holes": "an error in a change of 0.133 eV, against a bar of 0.06 and 0.125 for predicting no change"}}, "warnings": "An alloy is one small ordered cell, the interfaces are undoped, and the atoms don't vibrate. Whether a layer could be grown, or would relax its strain, separate or take another structure, is untested.", "definitions": "The barrier for electrons is the second layer's conduction edge less the first's, and that for holes is the first's valence edge less the second's. Of the four methods, the last is the result, and the only one that the check against measurements speaks of. The substrate only sets the lattice in the plane. Strain is positive under tension, against a lattice that in an alloy is interpolated linearly between calculated ones.", "barriers_from_the_first_layer_into_the_second_eV": {"r²SCAN": {"electrons": 0.521, "holes": 0.173}, "HSE06": {"electrons": 0.514, "holes": 0.206}, "dielectric-dependent hybrid": {"electrons": 0.589, "holes": 0.345}, "that hybrid with spin–orbit coupling": {"electrons": 0.589, "holes": 0.345}}, "calculated_alignment": "straddling (type I)", "layers": [{"material": "β-Al₀.₇₅In₀.₅Ga₀.₇₅O₃", "is_an_ordered_model_of_an_alloy": true, "strains_along_the_cell_vectors_in_the_plane_percent": [-1.57, -1.46], "principal_strains_in_the_plane_percent": [-1.57, -1.46], "strain_along_the_growth_percent": 1.46, "mean_bonds_A": {"In–O": 2.13, "Al–O": 1.963, "Al–O in tetrahedra": 1.796, "Ga–O in tetrahedra": 1.834}, "electronic_permittivity_r2scan": 3.53, "share_of_exact_exchange": 0.283, "orbitals_of_the_edges_r2scan": {"valence": {"O 2s": 0.005, "O 2p": 0.97, "Al 3p": 0.011}, "conduction": {"O 2s": 0.274, "O 2p": 0.11, "In 5s": 0.237, "In 5p": 0.017, "Al 3s": 0.089, "Ga 4s": 0.261, "Ga 4p": 0.006}}, "gap_eV": {"r²SCAN": 2.868, "HSE06": 3.937, "dielectric-dependent hybrid": 4.989, "that hybrid with spin–orbit coupling": 4.99}, "structure_before_relaxing_A": {"symbols": ["O", "O", "O", "O", "O", "O", "O", "O", "O", "O", "O", "O", "In", "Al", "In", "Al", "Al", "Ga", "Ga", "Ga"], "cell": [[12.254, 0.0, 0.0], [0.0, 3.039, 0.0], [-1.319176, 0.0, 5.747378]], "positions": [[1.876801, 0.0, 0.632212], [8.003801, 1.5195, 0.632212], [5.738956, 0.0, 1.477076], [11.865956, 1.5195, 1.477076], [9.557578, 0.0, 2.511604], [3.430578, 1.5195, 2.511604], [1.377246, 0.0, 3.235774], [7.504246, 1.5195, 3.235774], [5.195868, 0.0, 4.270302], [-0.931132, 1.5195, 4.270302], [9.058023, 0.0, 5.115166], [2.931023, 1.5195, 5.115166], [7.673419, 0.0, 1.804677], [1.546419, 1.5195, 1.804677], [3.261405, 0.0, 3.942701], [9.388405, 1.5195, 3.942701], [10.880709, 0.0, 1.178212], [4.753709, 1.5195, 1.178212], [0.054115, 0.0, 4.569165], [6.181115, 1.5195, 4.569165]]}, "structure_after_relaxing_A": {"symbols": ["O", "O", "O", "O", "O", "O", "O", "O", "O", "O", "O", "O", "In", "Al", "In", "Al", "Al", "Ga", "Ga", "Ga"], "cell": [[12.254, 0.0, 0.0], [0.0, 3.039, 0.0], [-1.298709, 0.0, 5.778112]], "positions": [[1.706125, 0.0, 0.634232], [8.162455, 1.5195, 0.583426], [5.629499, 0.0, 1.453882], [11.808489, 1.5195, 1.432512], [9.77017, 0.0, 2.624426], [3.262565, 1.5195, 2.322403], [1.208313, 0.0, 3.103068], [7.707022, 1.5195, 3.462701], [5.336632, 0.0, 4.300898], [-0.90853, 1.5195, 4.318734], [9.261137, 0.0, 5.210167], [2.773596, 1.5195, 5.185341], [7.724543, 0.0, 1.924973], [1.375193, 1.5195, 1.734255], [3.252093, 0.0, 3.846607], [9.548168, 1.5195, 4.074853], [10.920816, 0.0, 1.201477], [4.648084, 1.5195, 1.113076], [0.05838, 0.0, 4.596423], [6.308166, 1.5195, 4.657663]]}}, {"material": "β-Al₁.₂₅In₀.₂₅Ga₀.₅O₃", "is_an_ordered_model_of_an_alloy": true, "strains_along_the_cell_vectors_in_the_plane_percent": [0.8, 1.13], "principal_strains_in_the_plane_percent": [0.8, 1.13], "strain_along_the_growth_percent": -0.26, "mean_bonds_A": {"In–O": 2.134, "Al–O": 1.962, "Al–O in tetrahedra": 1.788, "Ga–O in tetrahedra": 1.844}, "electronic_permittivity_r2scan": 3.31, "share_of_exact_exchange": 0.302, "orbitals_of_the_edges_r2scan": {"valence": {"O 2p": 0.978, "Al 3p": 0.013}, "conduction": {"O 2s": 0.276, "O 2p": 0.113, "In 5s": 0.172, "In 5p": 0.006, "Al 3s": 0.158, "Al 3p": 0.015, "Ga 4s": 0.255}}, "gap_eV": {"r²SCAN": 3.562, "HSE06": 4.656, "dielectric-dependent hybrid": 5.923, "that hybrid with spin–orbit coupling": 5.923}, "structure_before_relaxing_A": {"symbols": ["O", "O", "O", "O", "O", "O", "O", "O", "O", "O", "O", "O", "In", "Al", "Al", "Al", "Al", "Ga", "Al", "Ga"], "cell": [[12.254, 0.0, 0.0], [0.0, 3.039, 0.0], [-1.330361, 0.0, 5.552878]], "positions": [[1.87557, 0.0, 0.610817], [8.00257, 1.5195, 0.610817], [5.736081, 0.0, 1.42709], [11.863081, 1.5195, 1.42709], [9.55269, 0.0, 2.426608], [3.42569, 1.5195, 2.426608], [1.370949, 0.0, 3.12627], [7.497949, 1.5195, 3.12627], [5.187558, 0.0, 4.125788], [-0.939442, 1.5195, 4.125788], [9.048069, 0.0, 4.942061], [2.921069, 1.5195, 4.942061], [7.669907, 0.0, 1.743604], [1.542907, 1.5195, 1.743604], [3.253733, 0.0, 3.809274], [9.380733, 1.5195, 3.809274], [10.878416, 0.0, 1.13834], [4.751416, 1.5195, 1.13834], [0.045223, 0.0, 4.414538], [6.172223, 1.5195, 4.414538]]}, "structure_after_relaxing_A": {"symbols": ["O", "O", "O", "O", "O", "O", "O", "O", "O", "O", "O", "O", "In", "Al", "Al", "Al", "Al", "Ga", "Al", "Ga"], "cell": [[12.254, 0.0, 0.0], [0.0, 3.039, 0.0], [-1.34444, 0.0, 5.570399]], "positions": [[1.771008, -0.0, 0.628531], [8.062041, 1.5195, 0.434222], [5.576227, -0.0, 1.355261], [11.888185, 1.5195, 1.47193], [9.754545, 0.0, 2.533403], [3.273095, 1.5195, 2.394909], [1.315304, 0.0, 3.160436], [7.612996, 1.5195, 3.314046], [5.032021, -0.0, 4.028404], [-0.846893, 1.5195, 4.206352], [9.286461, 0.0, 5.048978], [2.86905, 1.5195, 4.842775], [7.683323, 0.0, 1.777602], [1.46433, 1.5195, 1.759263], [3.148393, -0.0, 3.738991], [9.542358, 1.5195, 3.937216], [10.997021, 0.0, 1.215784], [4.582564, 1.5195, 1.060501], [0.041254, 0.0, 4.460931], [6.042311, 1.5195, 4.334452]]}}], "superlattice": {"thicknesses_A": {"β-Al₀.₇₅In₀.₅Ga₀.₇₅O₃": 14.4, "β-Al₁.₂₅In₀.₂₅Ga₀.₅O₃": 13.9}, "atoms_held": [1, 4, 7, 10, 13, 16, 19, 21, 23, 25, 26, 28, 31, 34, 37, 39, 41, 44, 46, 48, 51, 53, 54, 56, 58, 60, 63, 66, 69, 72, 75, 78, 80, 82, 85, 88, 91, 93, 95, 98], "structure_before_relaxing_A": {"symbols": ["O", "O", "O", "O", "O", "O", "O", "O", "O", "O", "O", "O", "O", "O", "O", "O", "O", "O", "O", "O", "O", "O", "O", "O", "O", "O", "O", "O", "O", "O", "In", "In", "In", "Al", "Al", "Al", "In", "In", "Al", "Al", "Al", "Al", "Al", "Ga", "Ga", "Ga", "Ga", "Ga", "Ga", "Ga", "O", "O", "O", "O", "O", "O", "O", "O", "O", "O", "O", "O", "O", "O", "O", "O", "O", "O", "O", "O", "O", "O", "O", "O", "O", "O", "O", "O", "O", "O", "In", "In", "Al", "Al", "Al", "Al", "Al", "Al", "Al", "Al", "Al", "Al", "Ga", "Ga", "Al", "Al", "Al", "Ga", "Ga", "Ga"], "cell": [[12.254, 0.0, 0.0], [0.0, 3.039, 0.0], [5.646127, 0.0, 28.371278]], "positions": [[1.706125, 0.0, 0.634232], [12.661416, 0.0, 6.412344], [11.362707, 0.0, 12.190456], [8.162455, 1.5195, 0.583426], [6.863746, 1.5195, 6.361538], [5.565037, 1.5195, 12.13965], [5.629499, 0.0, 1.453882], [4.33079, 0.0, 7.231994], [3.032081, 0.0, 13.010106], [11.808489, 1.5195, 1.432512], [10.50978, 1.5195, 7.210624], [9.211071, 1.5195, 12.988736], [9.77017, 0.0, 2.624426], [8.471461, 0.0, 8.402538], [7.172752, 0.0, 14.18065], [3.262565, 1.5195, 2.322403], [1.963856, 1.5195, 8.100515], [12.919147, 1.5195, 13.878627], [1.208313, 0.0, 3.103068], [12.163604, 0.0, 8.88118], [7.707022, 1.5195, 3.462701], [6.408313, 1.5195, 9.240813], [5.336632, 0.0, 4.300898], [4.037923, 0.0, 10.07901], [11.34547, 1.5195, 4.318734], [10.046761, 1.5195, 10.096846], [9.261137, 0.0, 5.210167], [7.962428, 0.0, 10.988279], [2.773596, 1.5195, 5.185341], [13.728887, 1.5195, 10.963453], [7.724543, 0.0, 1.924973], [6.425834, 0.0, 7.703085], [5.127125, 0.0, 13.481197], [1.375193, 1.5195, 1.734255], [12.330484, 1.5195, 7.512367], [11.031775, 1.5195, 13.290479], [3.252093, 0.0, 3.846607], [1.953384, 0.0, 9.624719], [9.548168, 1.5195, 4.074853], [8.249459, 1.5195, 9.852965], [10.920816, 0.0, 1.201477], [9.622107, 0.0, 6.979589], [8.323398, 0.0, 12.757701], [4.648084, 1.5195, 1.113076], [3.349375, 1.5195, 6.891188], [14.304666, 1.5195, 12.6693], [12.31238, 0.0, 4.596423], [11.013671, 0.0, 10.374535], [6.308166, 1.5195, 4.657663], [5.009457, 1.5195, 10.435775], [10.106016, 0.0, 17.859011], [8.761576, 0.0, 23.42941], [4.143049, 1.5195, 17.664702], [15.052609, 1.5195, 23.235101], [13.911235, 0.0, 18.585741], [12.566795, 0.0, 24.15614], [7.969193, 1.5195, 18.70241], [6.624753, 1.5195, 24.272809], [5.835553, 0.0, 19.763883], [16.745113, 0.0, 25.334282], [11.608103, 1.5195, 19.625389], [10.263663, 1.5195, 25.195788], [10.994752, 0.0, 14.820517], [9.650312, 0.0, 20.390916], [8.305872, 0.0, 25.961315], [5.038444, 1.5195, 14.974127], [15.948004, 1.5195, 20.544526], [14.603564, 1.5195, 26.114925], [14.711469, 0.0, 15.688485], [13.367029, 0.0, 21.258884], [12.022589, 0.0, 26.829283], [8.832555, 1.5195, 15.866433], [7.488115, 1.5195, 21.436832], [6.143675, 1.5195, 27.007231], [6.711909, 0.0, 16.709059], [5.367469, 0.0, 22.279458], [16.277029, 0.0, 27.849857], [12.548498, 1.5195, 16.502856], [11.204058, 1.5195, 22.073255], [9.859618, 1.5195, 27.643654], [16.018331, 0.0, 19.008082], [14.673891, 0.0, 24.578481], [9.799338, 1.5195, 18.989743], [8.454898, 1.5195, 24.560142], [12.827841, 0.0, 15.399072], [11.483401, 0.0, 20.969471], [10.138961, 0.0, 26.53987], [6.967806, 1.5195, 15.597297], [5.623366, 1.5195, 21.167696], [16.532926, 1.5195, 26.738095], [7.078029, 0.0, 18.446264], [5.733589, 0.0, 24.016663], [12.917572, 1.5195, 18.290981], [11.573132, 1.5195, 23.86138], [9.720702, 0.0, 16.121012], [8.376262, 0.0, 21.691411], [7.031822, 0.0, 27.26181], [3.467759, 1.5195, 15.994533], [14.377319, 1.5195, 21.564932], [13.032879, 1.5195, 27.135331]]}, "structure_after_relaxing_A": {"symbols": ["O", "O", "O", "O", "O", "O", "O", "O", "O", "O", "O", "O", "O", "O", "O", "O", "O", "O", "O", "O", "O", "O", "O", "O", "O", "O", "O", "O", "O", "O", "In", "In", "In", "Al", "Al", "Al", "In", "In", "Al", "Al", "Al", "Al", "Al", "Ga", "Ga", "Ga", "Ga", "Ga", "Ga", "Ga", "O", "O", "O", "O", "O", "O", "O", "O", "O", "O", "O", "O", "O", "O", "O", "O", "O", "O", "O", "O", "O", "O", "O", "O", "O", "O", "O", "O", "O", "O", "In", "In", "Al", "Al", "Al", "Al", "Al", "Al", "Al", "Al", "Al", "Al", "Ga", "Ga", "Al", "Al", "Al", "Ga", "Ga", "Ga"], "cell": [[12.254, 0.0, 0.0], [0.0, 3.039, 0.0], [5.646127, 0.0, 28.371278]], "positions": [[1.719863, 0.0, 0.61381], [12.661416, 0.0, 6.412344], [11.382993, 0.0, 12.236519], [8.021836, 1.5195, 0.515486], [6.863746, 1.5195, 6.361538], [5.593476, 1.5195, 12.122123], [5.587125, -0.0, 1.473459], [4.33079, 0.0, 7.231994], [2.993571, -0.0, 12.932595], [11.837685, 1.5195, 1.47855], [10.50978, 1.5195, 7.210624], [9.243587, 1.5195, 13.031471], [9.749671, -0.0, 2.614126], [8.471461, 0.0, 8.402538], [7.165051, -0.0, 14.163943], [3.267022, 1.5195, 2.291099], [1.963856, 1.5195, 8.100515], [12.909027, 1.5195, 14.02624], [1.222922, 0.0, 3.110921], [12.163604, 0.0, 8.88118], [7.699892, 1.5195, 3.447515], [6.408313, 1.5195, 9.240813], [5.334601, 0.0, 4.318972], [4.037923, 0.0, 10.07901], [11.337731, 1.5195, 4.312089], [10.046761, 1.5195, 10.096846], [9.261137, 0.0, 5.210167], [7.981083, 0.0, 10.997485], [2.773596, 1.5195, 5.185341], [13.680984, 1.5195, 10.970388], [7.70022, -0.0, 1.887856], [6.425834, 0.0, 7.703085], [5.08472, -0.0, 13.439138], [1.406501, 1.5195, 1.740504], [12.330484, 1.5195, 7.512367], [11.07736, 1.5195, 13.352824], [3.266519, 0.0, 3.835202], [1.953384, 0.0, 9.624719], [9.531693, 1.5195, 4.075747], [8.249459, 1.5195, 9.852965], [10.954871, 0.0, 1.262122], [9.622107, 0.0, 6.979589], [8.347022, 0.0, 12.756356], [4.643196, 1.5195, 1.047466], [3.349375, 1.5195, 6.891188], [14.220837, 1.5195, 12.706461], [12.31238, 0.0, 4.596423], [11.026312, 0.0, 10.396209], [6.308166, 1.5195, 4.657663], [5.004475, 1.5195, 10.429792], [10.097948, -0.0, 17.846047], [8.761576, 0.0, 23.42941], [4.113804, 1.5195, 17.653027], [15.052609, 1.5195, 23.235101], [13.911235, 0.0, 18.585741], [12.563755, 0.0, 24.165019], [7.969193, 1.5195, 18.70241], [6.627359, 1.5195, 24.272311], [5.835553, 0.0, 19.763883], [16.736782, -0.0, 25.335162], [11.608103, 1.5195, 19.625389], [10.266934, 1.5195, 25.199265], [10.956178, -0.0, 14.774465], [9.650312, 0.0, 20.390916], [8.309821, 0.0, 25.97145], [5.006044, 1.5195, 14.96273], [15.948004, 1.5195, 20.544526], [14.596972, 1.5195, 26.137817], [14.684445, -0.0, 15.642258], [13.367029, 0.0, 21.258884], [12.037155, 0.0, 26.863602], [8.825109, 1.5195, 15.842415], [7.488115, 1.5195, 21.436832], [6.123214, 1.5195, 26.992877], [6.711585, -0.0, 16.691396], [5.367469, 0.0, 22.279458], [16.250431, -0.0, 27.873929], [12.527181, 1.5195, 16.486051], [11.204058, 1.5195, 22.073255], [9.897465, 1.5195, 27.647156], [16.018331, 0.0, 19.008082], [14.673392, 0.0, 24.588407], [9.799338, 1.5195, 18.989743], [8.45515, 1.5195, 24.563497], [12.786156, -0.0, 15.366199], [11.483401, 0.0, 20.969471], [10.153475, 0.0, 26.537896], [6.970329, 1.5195, 15.564135], [5.623366, 1.5195, 21.167696], [16.513701, 1.5195, 26.763992], [7.077884, -0.0, 18.434061], [5.733589, 0.0, 24.016663], [12.913175, 1.5195, 18.278578], [11.573132, 1.5195, 23.86138], [9.705685, -0.0, 16.101314], [8.376262, 0.0, 21.691411], [7.007185, -0.0, 27.25268], [3.434747, 1.5195, 15.985289], [14.377319, 1.5195, 21.564932], [13.048465, 1.5195, 27.18927]]}}, "run_times": ["r²SCAN relaxation of a strained layer in the DFT code, 2 runs (20 atoms): 53 to 57 s each on 16 vCPUs (Intel Xeon).", "r²SCAN bands and permittivity of a strained layer in the DFT code, 2 runs (20 atoms): 68 to 69 s each on 16 vCPUs (AMD EPYC).", "r²SCAN, HSE06, dielectric-dependent hybrid and spin–orbit levels of a strained layer in the DFT code, 2 runs (20 atoms): 104 to 156 s each on 16 vCPUs (AMD EPYC, Intel Xeon).", "r²SCAN relaxation of the superlattice (100 atoms): 60 s on 16 vCPUs (AMD EPYC)."]}